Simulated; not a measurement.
{"formula": "CaMoO4", "space_group": "C2/m", "property": "large polarons", "method": {"name": "r²SCAN, by Fröhlich's model and Feynman's solution of it, from the band masses, the Born charges and the vibrations at Γ", "program": "dft", "known_error": "In our tests on six simple semiconductors and halides, the electrons' coupling lay within 20% of the value that follows from measurements in five (listed by Devreese, arXiv:cond-mat/0004497) and was half of it in CuCl (whose measured phonon we took from memory), and holes, edges of d or f bands and compounds of Pb, Bi or Po weren't tested."}, "notes": ["Masses are in electron masses, at the polar phonons' energy from each band edge, and α is the Fröhlich coupling. The model leaves out short-range forces, which can trap a carrier whatever its α.", "The remaining notes are on the crystal's structure and ground state.", "In a wide-gap oxide of Ti, V, Nb, Ta, Mo or W, the gap in r²SCAN is typically 0 to 15% below the measured edge of absorption, by our tests."], "caution": "Some of these results are doubtful; see the notes after them.", "structure": {"cell": {"a": 10.997, "b": 10.059, "c": 7.465, "beta": 103.58}, "sites": [["Ca", "4g", 0, 0.1879, 0], ["Ca", "4i", 0.2117, 0, 0.3663], ["Mo", "4h", 0, 0.25, 0.5], ["Mo", "4i", 0.2684, 0, 0.9029], ["O", "4i", 0.1453, 0, 0.0316], ["O", "4i", 0.202, 0, 0.6658], ["O", "8j", 0.0445, 0.1551, 0.3218], ["O", "8j", 0.1272, 0.3491, 0.6037], ["O", "8j", 0.1418, 0.3566, 0.0397]], "relaxed_in": "r²SCAN", "starting_structure": "a guess, made by putting other elements into another crystal's structure, and relaxing or resizing it with learned potentials"}, "values": {"electron_frohlich_coupling": 4.74, "electron_polaron_binding_meV": 288, "electron_polaron_mass_m_e": 8.3, "hole_frohlich_coupling": 12.8, "hole_polaron_binding_meV": null, "hole_polaron_mass_m_e": null, "mean_longitudinal_polar_phonon_meV": 57}, "ground_state": {"method": "r²SCAN", "program": "dft", "energy_above_hull_meV_per_atom": 70, "magnetic_order": "none"}, "notes_on_the_results": {"notes": ["ε∞ is 2.95 and ε₀ is 6.77, and 1/ε∞ − 1/ε₀, as a mean over directions, is 0.191. The longitudinal polar modes that screen most lie between 32 and 123 meV. One mean stands for them only roughly.", "Electrons, at Γ: the conductivity mass is 2.3, and α uses ⟨√m⟩² = 2.3. Summed over the polar modes, α is 4.74, and with a mean phonon of 57 meV the length √(ħ/2mω) is 5.4 Å. The polaron is bound by 288 meV, and its mass is 8.3. So heavy a carrier, with so short a length, may really be a small polaron, which this model doesn't describe.", "Holes, at Γ: the conductivity mass is 12, and α uses ⟨√m⟩² = 17. Summed over the polar modes, α is 12.82, and with a mean phonon of 57 meV the length √(ħ/2mω) is 2.0 Å. The polaron is bound by 1160 meV, and its mass is 11000. With the band's anisotropy, the coupling is taken to add to the polaron's mass as α = 15.27 would in a round band. By direction and band, the masses run from about 7.3 to 140 or more, so one mass stands for them only roughly. The polaron's binding and mass count as no value, since so strongly coupled a carrier may well trap itself and hop, which a large polaron's model doesn't describe.", "The lowest vibration at Γ, at 7i cm⁻¹, is too near zero to tell whether the crystal would distort.", "The remaining notes are on the crystal's structure and ground state.", "The crystal lies 70 meV per atom above another structure of this formula, a measured one (COD 1570754) in space group I4_1/a."]}, "run_times": {"this_property": ["r²SCAN DFPT Γ-point phonons, permittivity and Born charges with their ground state (24 atoms, 24 k-points, further k-points of its own for the field's response): 51 s on 16 vCPUs (AMD EPYC).", "r²SCAN single point with band energies, 3 runs (24 atoms, 24 k-points): from 8 s (bands at 17 k-points) to 18 s (bands at 105 k-points) on 16 vCPUs (AMD EPYC), summing to 35 s.", "Together these used 23 vCPU-minutes."]}}